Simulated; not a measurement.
{"formula": "Ca2Mn2Si4O11(OH)4·2H2O", "space_group": "C2", "property": "refractive index and optical absorption", "method": {"name": "r²SCAN+U by independent particles, moved to HSE06's gap, without excitons, local fields, phonons or spin–orbit coupling", "program": "dft", "known_error": "We have no test on magnets, and in our tests on 54 other crystals with direct gaps over 1.2 eV, it missed the refractive index measured below the gap by 3% on average."}, "notes": ["The onsets share the error of HSE06's gap. In our tests on 44 magnetic insulators of 3d metals, HSE06 missed the measured gap, mostly an edge of absorption, by 0.7 eV on average, and was usually too wide.", "The remaining notes are on the crystal's structure and ground state.", "In our tests on oxides, the gap in r²SCAN with a U missed measured ones by 0.5 eV on average, and was about as often too wide as too narrow.", "r²SCAN+U can choose the wrong magnetic order, or give one to a crystal that really has none."], "caution": "Some of these results are doubtful; see the notes after them.", "values": {"refractive_index_at_long_wavelengths": 1.66, "electronic_permittivity": 2.75, "refractive_index_at_589_nm": 1.68, "refractive_index_at_589_nm_by_polarisation": {"at 30° from a": 1.64, "along b": 1.7, "at 29° from c": 1.7}, "birefringence_at_long_wavelengths": 0.06, "birefringence_at_589_nm": 0.065, "abbe_number": 39, "onset_of_direct_absorption_at_1_per_μm_eV": 3.78, "onset_above_band_gap_eV": 0.6, "onset_of_direct_absorption_at_10_per_μm_eV": 4.62, "direct_absorption_at_589_nm_per_μm": 0, "efficiency_of_an_ideal_solar_cell_0.5_μm_thick_by_direct_absorption_percent": 0.8}, "measured": ["Measured on Ca2Mn2(Si4O11(OH)2)(OH)2(H2O)2 (ruizite): refractive index 1.663 (at 589 nm, least principal value).", "Measured on Ca2Mn2(Si4O11(OH)2)(OH)2(H2O)2 (ruizite): refractive index 1.734 (at 589 nm, greatest principal value).", "Measured on Ca2Mn2(Si4O11(OH)2)(OH)2(H2O)2 (ruizite): refractive index 1.715 (at 589 nm, middle principal value)."], "structure": {"cell": {"a": 9.089, "b": 6.194, "c": 11.987, "beta": 90.89}, "sites": [["Ca", "4c", 0.2006, 0, 0.7538], ["Mn", "4c", 0.2489, 0.7571, 0.4984], ["H", "4c", 0.1148, 0.01, 0.3747], ["H", "4c", 0.0869, 0.8563, 0.1875], ["H", "4c", 0.1283, 0.095, 0.1743], ["H", "4c", 0.2199, 0.253, 0.9817], ["Si", "4c", 0.0348, 0.5069, 0.6522], ["Si", "4c", 0.1054, 0.5244, 0.8951], ["O", "2a", 0, 0.5618, 0], ["O", "4c", 0.0088, 0.5161, 0.2124], ["O", "4c", 0.0601, -0.0026, 0.2148], ["O", "4c", 0.1273, 0.5027, 0.4046], ["O", "4c", 0.1282, 0.7249, 0.629], ["O", "4c", 0.1393, 0.009, 0.4541], ["O", "4c", 0.1324, 0.2906, 0.6347], ["O", "4c", 0.1853, 0.2844, 0.9035], ["O", "4c", 0.2237, 0.7144, 0.8852]], "relaxed_in": "r²SCAN+U (U = 1.7 eV on Mn)", "starting_structure": "a calculated one from the Materials Project"}, "ground_state": {"method": "r²SCAN+U", "program": "dft", "energy_above_hull_meV_per_atom": 15, "magnetic_order": "ferromagnetic", "kind_of_order_is_decided_in_this_method": false}, "notes_on_the_results": {"notes": ["Every transition is moved up by 1.60 eV, which makes the least direct gap 3.19 eV, as in HSE06. That is also its band gap, to within 0.02 eV.", "The transition across r²SCAN+U's least direct gap, at Γ, is forbidden or nearly so: its Kane energy 2|p|²/m is under 0.01 eV. No transition at that point up to 3.0 eV higher has a mean Kane energy of 1 eV.", "Direct absorption that is under 1 per μm, but can still matter in a thick piece, begins at the least direct gap of 3.19 eV.", "Some polarisation reaches 1 per μm at 3.76 eV, but from 4.01 to 4.48 eV none does, and only at 5.09 eV do they all. The first polarisation lies along b and the last at 24° from a, 90° apart. In between, the strongest absorption falls back to 0.05 per μm, at 4.38 eV.", "Up to 10 eV, the mean ε₂, smoothed, has peaks of 0.23 at 3.9 eV, 0.63 at 4.7 eV and 0.55 at 5.5 eV.", "Sunlight (AM1.5G) offers 1.1 mA/cm² above the band gap of 3.18 eV, of which a film 500 nm thick on a mirror, with no reflection at its front, absorbs 0.3. With only the radiative loss of a perfect absorber with that gap, a film's efficiency would be 0.8%. That is as uncertain as the absorption near the edge.", "The shift exceeds the gap that it corrects, so the strength of the absorption near the edge is uncertain. Where that absorption is strong, the index is uncertain too, even at long wavelengths. In a magnet one shift for all transitions is crude, and those within an ion's own shell, which colour many such crystals, are missing.", "A weaker band lies below the main absorption, and the onset at 1 per μm may be either's.", "The remaining notes are on the crystal's structure and ground state.", "The magnetic order is undecided, since the lowest states are too close to rank with confidence.", "The gap depends on the order: in r²SCAN+U and on the same k-points, another state, with opposed spins and no net moment, has a gap that is 0.15 eV wider."]}, "run_times": {"this_property": ["HSE06 single point with band energies (33 atoms, 30 k-points, bands at 5 k-points, spin-polarised): 2.1 min on 16 vCPUs (AMD EPYC).", "r²SCAN+U single point with independent-particle optics, 2 runs (33 atoms, 120 k-points, spin-polarised): 1.8 min (1 k-point for the optics, 64 empty bands) and 18 min (102 empty bands) on 16 vCPUs (AMD EPYC).", "Together these used 5.8 vCPU-hours."]}}